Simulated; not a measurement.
{"formula": "Y2Rh5Zn5", "space_group": "Pmmm", "property": "orbital make-up of the electronic states", "method": {"name": "r²SCAN, with Löwdin's projections of the states", "program": "our DFT code", "known_error": "In our tests on 61 crystals, our DFT code and VASP agreed within 0.05 eV on a centre and 1 point on a share nine times in ten, but another choice of orbitals often changes a share by 10 to 60% of itself, and typically moves a centre by 0.1 eV, or by 0.3 for an early metal's d and 0.7 for a metal's p."}, "notes": ["Our DFT code projects the states on free atoms' orbitals, made orthogonal by Löwdin's method, and our own script averages over energy, so counts and shares are approximate.", "A shell's centre is the mean energy of the middle 80% of its filled states, over all its element's atoms, and its marks are the means around their 10% and 90% points. Its count includes its share of the bonds, so a formally empty shell has one too.", "In our tests against measurement (in arXiv:1505.05245 and arXiv:2007.11150), r²SCAN put the d states of Zn and Cd 1.6 to 3.2 eV too high.", "Energies are from the Fermi level, and states are counted down to −12 eV, or −17 for Y 4d and Zn 3d. A shell may have gaps between its marks, so its centre is a mean and needn't be a level. Weight in a distant band can pull a mark far out, and the centre too.", "Densities of states are of both spins, and are converged to about 5%, except beside narrow peaks and in dips. Those at the Fermi level are averaged over about 0.1 eV, so beside a steep edge they take in its tail.", "The rest of the states lies in shells that aren't named, such as most elements' outer s, or in no orbital, as between the atoms. Most metals' empty p shells aren't projected on, so their neighbours' counts and shares take in part of that weight.", "The d shell of Y is wide enough to take in part of the neighbours' states, so its weight in the filled states and at the Fermi level can be too high."], "values": {"filled_shells": {"Y 4d": {"electrons_per_atom": 2.1, "centre_eV": -2.51, "lower_mark_eV": -5.9, "upper_mark_eV": -0.5}, "Rh 4d": {"electrons_per_atom": 8.6, "centre_eV": -2.21, "lower_mark_eV": -4.4, "upper_mark_eV": -0.7}, "Zn 3d": {"electrons_per_atom": 9.9, "centre_eV": -7.27, "lower_mark_eV": -7.8, "upper_mark_eV": -6.7}}, "states_at_the_fermi_level_per_eV_per_atom": 0.53, "mean_states_per_eV_per_atom_in_ranges_from_the_fermi_level": {"−1.5 to 0 eV": 0.93, "−0.3 to 0 eV": 0.61, "0 to 0.3 eV": 0.44, "0 to 1.5 eV": 0.44}, "shares_at_the_fermi_level_percent": {"Rh 4d": 54, "Y 4d": 17, "Zn 3d": 1, "the rest": 28}, "states_at_the_fermi_level_per_eV_per_atom_of_its_element": {"Y 4d": 0.54, "Rh 4d": 0.69, "Zn 3d": 0.019}}, "structure": {"cell": {"a": 3.954, "b": 5.537, "c": 9.03}, "sites": [["Y", "1a", 0, 0, 0], ["Y", "1g", 0, 0.5, 0.5], ["Rh", "1d", 0.5, 0, 0.5], ["Rh", "4v", 0.5, 0.2469, 0.2409], ["Zn", "1f", 0.5, 0.5, 0], ["Zn", "2q", 0, 0, 0.331], ["Zn", "2r", 0, 0.5, 0.1716]], "relaxed_in": "r²SCAN", "starting_structure": "a guess, made by putting other elements into a known structure and scaling its cell"}, "ground_state": {"method": "r²SCAN", "program": "our DFT code", "energy_above_hull_meV_per_atom": 38, "magnetic_order": "none"}, "notes_on_the_results": {"notes": ["Within 1.5 eV of the Fermi level the density of states, per eV and atom and averaged over about 0.1 eV, is highest (1.18) at −1.00 eV. Within 1.5 eV of the Fermi level it is lowest (0.38) at +0.40 eV."]}, "run_times": {"this_property": ["Our DFT code, r²SCAN single point with density of states (12 atoms, 252 k-points, 1,632-point k-mesh for the density of states): 41 s on 16 vCPUs (Intel Xeon)."]}}